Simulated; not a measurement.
{"formula": "Ba2Ag4SnSb3", "space_group": "P-4m2", "property": "optical response and colour of a metal", "method": {"name": "r²SCAN+rVV10", "program": "dft", "known_error": "In our tests on 21 metals, its reflectance near 633 nm missed the measured one by 4 percentage points in the median, but by 19 to 28 in copper, TiN and AuAl₂, and in an earlier test by 38 in VN."}, "notes": ["The spectrum is that of independent particles, without local fields or spin–orbit coupling. The free electrons' damping isn't calculated, but taken as 0.1 eV. The transitions between bands are smeared by 0.1 eV, and their lifetimes, which would smooth peaks and dips, are left out.", "A reflectance is a flat surface's at normal incidence, and the colour is that of its mirror reflection in daylight. They and ε are means over polarisations. The film is free-standing and has that mean ε, and the sunlight is AM1.5G. The sphere is far smaller than the wavelength, and a value for a range is a mean over photon energy. The dip is the lowest clear local minimum from 390 to 750 nm, and its place is only rough.", "r²SCAN+rVV10 puts the filled d bands of Ag too high, so any transitions from them begin too low, in a true metal by some tenths of an eV.", "The lowest plasmon is taken as the first energy at which ε₁ rises through zero with an ε₂ under 2, or under 5 if that zero is sharp. The strongest peak of energy loss can lie far higher. Over 8 eV ε₁ often grazes zero, so the plasmon can be many eV wide, and another zero could have counted. Its energy hasn't been tested against measurement."], "structure": {"cell": {"a": 4.755, "c": 11.785}, "sites": [["Ba", "2g", 0, 0.5, 0.24], ["Ag", "1a", 0, 0, 0], ["Ag", "1b", 0.5, 0.5, 0], ["Ag", "2g", 0, 0.5, 0.6357], ["Sn", "1c", 0.5, 0.5, 0.5], ["Sb", "1d", 0, 0, 0.5], ["Sb", "2g", 0, 0.5, 0.8678]], "relaxed_in": "r²SCAN+rVV10", "starting_structure": "a calculated one from the Alexandria database"}, "values": {"unscreened_plasma_energy_of_free_electrons_eV": 2.67, "least_unscreened_plasma_energy_over_polarisations_eV": 1.57, "polarisation_of_plasmon_and_onset": "across c", "lowest_plasmon_eV": 11.38, "interband_onset_eV": null, "reflectance_percent": {"450 nm": 43, "550 nm": 39, "633 nm": 34, "650 nm": 35}, "permittivity_at_633_nm": {"ε1": 7.3, "ε2": 8.9}, "dip_in_reflectance": {"wavelength_nm": 630, "reflectance_percent": 34}, "interband_ε2": {"0.5 eV": 78, "0.75 eV": 30, "1 eV": 17, "1.25 eV": 11, "1.5 eV": 7.0, "2 eV": 9.2, "3 eV": 14, "5 eV": 6.9}, "colour_CIELAB": {"L*": 68, "a*": -2, "b*": -5, "C*": 6}, "sunlight_absorbed_by_an_opaque_piece_percent": 50, "daylight_through_a_10_nm_film_percent": 35, "width_of_hyperbolic_range_eV": 0.0, "absorption_of_a_small_sphere_in_water_um2_per_um3": {"400 to 700 nm": 15, "700 to 1350 nm": 9.3}, "mean_interband_ε2_from_800_to_2500_nm": 24}, "ground_state": {"method": "r²SCAN+rVV10", "program": "dft", "energy_above_hull_meV_per_atom": 3, "magnetic_order": "none"}, "notes_on_the_results": {"notes": ["The free electrons' plasma energy is 2.67 eV (3.1 across c and 1.6 along c). The plasmon is given for light polarised across c, where the crystal conducts best. That polarisation's ε₁ first rises through zero at 1.83 eV, but with an ε₂ of 6.3 that is too damped to count as a plasmon. The lowest zero that is sharp, or has little loss, is the plasmon at 11.38 eV.", "Up to 8 eV, the mean ε₂ of the transitions between bands has a local peak of 14 at 3.1 eV. For light polarised across c, the ε₂ of the transitions between bands is already over 1 at 0.3 eV, the lowest energy that is looked at, so no onset is given. A clear window, in which it stays under 1 just above the plasmon, is looked for only where the plasmon lies under 5 eV.", "At 633 nm, by axis, ε is 2.4 + 6.4i across c and 17 + 14i along c. Depending on the polarisation, it reflects 29% across c and 44% along c, a contrast of 15 points.", "Between 0.5 and 5 eV, a small sphere of it in water absorbs with its most prominent peak at 1.71 eV, where its cross-section for each volume is 19 μm² per μm³ and ε is −2.3 + 6.6i for the polarisation that absorbs most. By 5 eV that cross-section has risen further, to 77. The sphere's plasmon needs ε₁ near −3.5 and a small ε₂.", "From 0.89 eV to 1.82 eV, ε₁ is negative for one polarisation and positive for another, and that is the widest of several such stretches. But to count as hyperbolic it has to be larger in size than ε₂ in both, and no such range is 0.05 eV wide. Within that stretch it comes nearest at 1.40 eV, where ε is −11 + 11i across c and 10 + 4.9i along c."]}, "run_times": {"this_property": ["r²SCAN+rVV10 single point with independent-particle optics (10 atoms, 256 k-points, 128-point k-mesh for the optics, 162 bands, k·p interpolation between the k-points): 2.4 min on 4 vCPUs (AMD EPYC)."]}}